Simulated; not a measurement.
{"formula": "La2MgCrO6", "space_group": "C2/m", "property": "infrared spectrum", "method": {"name": "r²SCAN+U (U = 1 eV on Cr), from the harmonic vibrations at Γ and the Born charges, with those charges from Berry phases, and with the electronic permittivity in HSE06", "program": "dft", "known_error": "In our tests of r²SCAN on 200 measured infrared and Raman lines of 41 crystals, half of the frequencies were within 1.6% and nine in ten within 7%, soft ones worst, but no intensity was compared with a measurement; none of those tests was on a magnet."}, "notes": ["In our tests HSE06's electronic permittivity was 5% below the measured one in MnO, and 7 to 25% below PBEsol+U's in four oxides.", "By symmetry, the optical modes are 7Ag + 5Bg, seen in Raman spectra alone; and 6Au + 9Bu, seen in infrared spectra alone.", "Only a few kinds of bond are examined in naming a mode's motion, so it may also stretch others.", "The lines are at their harmonic, transverse frequencies. Stability away from Γ wasn't calculated. Intensities are areas, averaged over directions and for a mole of the formula as it's written. A relative one has the largest as 100, and is null where symmetry forbids the line. Brackets give the direction of the field that is absorbed. Only the main shares of the kinetic energy are given.", "The remaining notes are on the crystal's structure and ground state.", "r²SCAN+U can choose the wrong magnetic order, or give one to a crystal that really has none."], "caution": "Some of these results are doubtful; see the notes after them.", "values": {"infrared_active_lines": 15, "strongest_line_cm-1": 347, "its_intensity_km_per_mol": 1345, "total_intensity_km_per_mol": 10620, "highest_polar_longitudinal_frequency_cm-1": 740, "lines": [{"frequency_cm-1": 67, "symmetry": "Bg", "relative_intensity": null, "raman_active": true, "kinetic_energy": "O 100%"}, {"frequency_cm-1": 86, "symmetry": "Bg", "relative_intensity": null, "raman_active": true, "kinetic_energy": "O 68%, La 32%"}, {"frequency_cm-1": 131, "symmetry": "Ag", "relative_intensity": null, "raman_active": true, "kinetic_energy": "La 100%"}, {"frequency_cm-1": 136, "symmetry": "Au (∥ b)", "relative_intensity": 65, "raman_active": false, "kinetic_energy": "O 47%, La 36%"}, {"frequency_cm-1": 144, "symmetry": "Bg", "relative_intensity": null, "raman_active": true, "kinetic_energy": "La 66%, O 34%"}, {"frequency_cm-1": 154, "symmetry": "Ag", "relative_intensity": null, "raman_active": true, "kinetic_energy": "La 97%"}, {"frequency_cm-1": 164, "symmetry": "Bu (⊥ b)", "relative_intensity": 69, "raman_active": false, "kinetic_energy": "O 44%, La 37%"}, {"frequency_cm-1": 183, "symmetry": "Bu (⊥ b)", "relative_intensity": 67, "raman_active": false, "kinetic_energy": "O 38%, La 38%, Cr 19%"}, {"frequency_cm-1": 230, "symmetry": "Au (∥ b)", "relative_intensity": 33, "raman_active": false, "kinetic_energy": "O 98%"}, {"frequency_cm-1": 268, "symmetry": "Ag", "relative_intensity": null, "raman_active": true, "kinetic_energy": "O 97%"}, {"frequency_cm-1": 296, "symmetry": "Au (∥ b)", "relative_intensity": 16, "raman_active": false, "kinetic_energy": "O 93%"}, {"frequency_cm-1": 334, "symmetry": "Bu (⊥ b)", "relative_intensity": 94, "raman_active": false, "kinetic_energy": "O 57%, Cr 25%, Mg 17%"}, {"frequency_cm-1": 347, "symmetry": "Au (∥ b)", "relative_intensity": 100, "raman_active": false, "kinetic_energy": "O 47%, Cr 29%, Mg 22%"}, {"frequency_cm-1": 366, "symmetry": "Bu (⊥ b)", "relative_intensity": 50, "raman_active": false, "kinetic_energy": "Mg 78%, O 18%"}, {"frequency_cm-1": 390, "symmetry": "Bg", "relative_intensity": null, "raman_active": true, "kinetic_energy": "O 99%"}, {"frequency_cm-1": 396, "symmetry": "Bu (⊥ b)", "relative_intensity": 77, "raman_active": false, "kinetic_energy": "O 59%, Mg 38%"}, {"frequency_cm-1": 411, "symmetry": "Au (∥ b)", "relative_intensity": 0, "raman_active": false, "kinetic_energy": "Mg 65%, Cr 33%"}, {"frequency_cm-1": 417, "symmetry": "Bu (⊥ b)", "relative_intensity": 25, "raman_active": false, "kinetic_energy": "Cr 53%, Mg 33%"}, {"frequency_cm-1": 433, "symmetry": "Bu (⊥ b)", "relative_intensity": 33, "raman_active": false, "kinetic_energy": "Cr 45%, O 44%"}, {"frequency_cm-1": 438, "symmetry": "Ag", "relative_intensity": null, "raman_active": true, "kinetic_energy": "O 100%"}, {"frequency_cm-1": 455, "symmetry": "Ag", "relative_intensity": null, "raman_active": true, "kinetic_energy": "O 100%"}, {"frequency_cm-1": 511, "symmetry": "Bg", "relative_intensity": null, "raman_active": true, "kinetic_energy": "O 100%", "motion": "stretches Cr–O"}, {"frequency_cm-1": 525, "symmetry": "Ag", "relative_intensity": null, "raman_active": true, "kinetic_energy": "O 100%", "motion": "stretches Cr–O"}, {"frequency_cm-1": 546, "symmetry": "Bu (⊥ b)", "relative_intensity": 44, "raman_active": false, "kinetic_energy": "O 90%", "motion": "stretches Cr–O"}, {"frequency_cm-1": 575, "symmetry": "Au (∥ b)", "relative_intensity": 65, "raman_active": false, "kinetic_energy": "O 92%", "motion": "stretches Cr–O"}, {"frequency_cm-1": 614, "symmetry": "Bu (⊥ b)", "relative_intensity": 49, "raman_active": false, "kinetic_energy": "O 93%", "motion": "stretches Cr–O"}, {"frequency_cm-1": 731, "symmetry": "Ag", "relative_intensity": null, "raman_active": true, "kinetic_energy": "O 100%", "motion": "stretches Cr–O"}]}, "structure": {"cell": {"a": 9.568, "b": 5.434, "c": 5.515, "beta": 124.71}, "sites": [["La", "4i", 0.2502, 0, 0.7461], ["Mg", "2a", 0, 0, 0], ["Cr", "2d", 0, 0.5, 0.5], ["O", "4i", 0.2559, 0, 0.1812], ["O", "8j", 0.0397, 0.2575, 0.301]], "relaxed_in": "r²SCAN+U (U = 1 eV on Cr)", "starting_structure": "a calculated one from the Alexandria database"}, "ground_state": {"method": "r²SCAN+U", "program": "dft", "energy_above_hull_meV_per_atom": 0, "magnetic_order": "antiferromagnetic"}, "notes_on_the_results": {"notes": ["The second strongest line, at 334 cm⁻¹, is 94% as strong as the strongest, so a small error could make them change places.", "The Born charges, as means over directions and each element's atoms, are 4.32 for La, 2.53 for Mg, 4.54 for Cr and −2.62 for O. A line's dipole needn't follow from the mean Born charges, since their principal values run from 3.47 to 5.08 for Cr and from −3.44 to −1.99 for O.", "The remaining notes are on the crystal's structure and ground state.", "In our tests on oxides of tetravalent or pentavalent Cr, so narrow a gap in r²SCAN with a U was typically a quarter of HSE06's. So it may be several times too narrow, though the only one that we could set against measurement was too wide."]}, "run_times": {"this_property": ["r²SCAN+U finite-difference Γ-point phonons with their ground state (20 atoms, 160 k-points, spin-polarised): 16 min on 16 vCPUs (AMD EPYC).", "r²SCAN+U single point with Berry-phase polarisation, 19 runs (20 atoms, 245 k-points, spin-polarised): 30 s to 1.9 min each on 16 vCPUs (AMD EPYC), summing to 24 min.", "HSE06 single point (20 atoms, 36 k-points, spin-polarised): 10 min on 16 vCPUs (AMD EPYC).", "HSE06 DFPT permittivity and Born charges with their ground state (20 atoms, 36 k-points, further k-points of its own for the field's response, spin-polarised): 4.7 min on 32 vCPUs (AMD EPYC).", "Together these used 16 vCPU-hours."]}}